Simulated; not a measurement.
{"material": "A free film of monoclinic (P2₁/c) ZrO2 with (-111) faces, 6 layers of cations thick, in a 2×1 cell, at its crystal's own lattice, bare, doped with 1 × (1 Si for Zr) in the cell", "series": ["A free film of monoclinic (P2₁/c) ZrO2 with (-111) faces, 6 layers of cations thick, at its crystal's own lattice, bare, doped with 1 × (1 Si for Zr) in the cell. What changes is the cell, in which a larger one dilutes the dopants.", "A free film of a compound in the phase monoclinic (P2₁/c) with (-111) faces, 6 layers of cations thick, in a 2×1 cell, at its crystal's own lattice, bare, doped with 1 × (1 Si for the host's cation) in the cell. What changes is the compound.", "A free film of monoclinic (P2₁/c) ZrO2 with (-111) faces, 6 layers of cations thick, in a 2×1 cell, at its crystal's own lattice, bare, doped with 1 × (a dopant's neutral group) in the cell. What changes is the dopant.", "A free film of ZrO2, 6 layers of cations thick, with 8 in each, at its crystal's own lattice, doped with 1 × (1 Si for Zr) in the cell. What changes is the phase and its face."], "method": "Plane-wave PAW DFT in VASP 6.6.1, with static nuclei and a 600 eV cutoff, on a neutral periodic film of Zr47SiO96 with 14 Å of vacuum and a dipole correction. It was cut from the crystal's r²SCAN+rVV10 structure (indexed on a cell of 5.130, 5.234 and 5.291 Å at 90.0°, 99.1° and 90.0°), with a face of 13.519 × 7.328 Å at 63.6°. Energies are on a 1×1 k-mesh that is shifted off Γ. Levels are on a 1×2 one with Γ, which can miss a band's edge, and so are HSE06's energies, as differences from r²SCAN+rVV10's. One-shot HSE06 is HSE06's energy and levels on r²SCAN+rVV10's orbitals, without self-consistency. There is no vibrational energy, substrate or electrode. The cell has 48 cation sites, 8 in each layer, so the dopants aren't dilute. At each depth the learned potential PET-MAD, with an electrostatic term of ours, searched their sites and surroundings, from the undoped film's r²SCAN+rVV10 structure. The dopants stay in the named layers of cations, or for an anion beside them, and anything that only balances their charge may lie about a layer further. The middle is only 2 layers under a face's, so it isn't the bulk. It is both central layers, which dopants may share, so the sign of the vacuum's step there can depend on which the search took. r²SCAN+rVV10 relaxed the lowest few, with every atom free and steps from PET-MAD, and the other functionals' values are single points on the lowest that keeps the phase, or failing that the lowest. For the solution energy the undoped film takes up 1 cation of α-cristobalite and gives off 1 cation of monoclinic ZrO2. By our own mark, a doped film keeps its phase if the bonds of the half of its cations that lie furthest from the dopants are, as vectors, within 0.16 Å of the undoped film's on average.", "known_errors": ["r²SCAN+rVV10's segregation energies, against 4 estimated from annealed surfaces (Y in ZrO2 and Al2O3, Ca in MgO and Mg in Al2O3): 143% off on average (our mark is 50%), and 3 are too large in size; 4 of 4 have the right sign. This missed our marks. Their trends across dopants, and the solution energies, are unchecked.", "The crystals' ionisation energies in HSE06, one-shot or self-consistent, against 9 from photoemission on oxides and GaN: 7% off on average (our mark is 10%), and 3 are too large in size; the changes between them are 71% off (mark 50%), and 24 of 27 go the right way. This missed our marks.", "A search with twice the effort, from another seed, found a lower form, by over 0.05 eV a cell, in 3 of 35 of the dopants' depths that keep their phase. The largest gain was 1.05 eV a cell, or 70% of their mean solution energy.", "In PBEsol, Quantum ESPRESSO's energies for each area differ from VASP's by 1.1% on average, in 82 of our bare films.", "On average over the 319 of our bare ZrO2 films that had both, one-shot HSE06 differs from self-consistent HSE06 by 0.2% in the energy for each area, +0.05 eV (+0.6%) in the ionisation energy and +0.12 eV (+2.4%) in the gap.", "A dopant's own empty level may be further off. One-shot gaps are wider than self-consistent ones by 10% in TiO2, 32% in CeO2, and within 5% of them in our other compounds that had both.", "A doped film often has several nearly tied forms, and which is lowest can change the vacuum's step by 1 eV, or as much as its whole size."], "thickness_at_the_crystal's_density_nm": 1.9, "segregation_energy_eV_per_Si": {"about": "The film's energy with the dopants there, over that with them in its middle.", "in the top layer": {"r²SCAN+rVV10": -1.342, "r²SCAN": -1.305, "PBEsol": -1.306, "LDA": -1.364, "one-shot HSE06": -1.428, "methods_agree_on_the_sign": "yes"}, "in the second layer": {"r²SCAN+rVV10": -0.127, "r²SCAN": -0.103, "PBEsol": -0.163, "LDA": -0.216, "one-shot HSE06": -0.146, "methods_agree_on_the_sign": "yes"}}, "about_the_edges": "Against the vacuum beside each face. The film's own edges are its last filled and first empty levels, wherever in the film they lie.", "the_undoped_film's_own_edges_eV": {"r²SCAN+rVV10": {"top": {"ionisation_energy": 6.85, "electron_affinity": 2.96}, "bottom": {"ionisation_energy": 6.85, "electron_affinity": 2.96}, "gap": 3.89}, "one-shot HSE06": {"top": {"ionisation_energy": 7.6, "electron_affinity": 2.52}, "bottom": {"ionisation_energy": 7.6, "electron_affinity": 2.52}, "gap": 5.08}}, "about_the_sites": "Coordinations are Hoppe's effective ones, with their weighted bond lengths, and charges are Bader's.", "with_the_dopants": {"in the top layer": {"search": "PET-MAD relaxed 175 starts, of which 0 left the phase, and r²SCAN+rVV10 relaxed 3. Of PET-MAD's starts, 1 came from the forms that like dopants or hosts take. The others ended +0.06 and +0.18 eV from this one.", "r²SCAN+rVV10_change_in_the_bonds_far_from_them_A": 0.02, "that_change_in_each_layer_from_the_top_A": [0.4, 0.1, 0.05, 0.02, 0.01, 0.01], "solution_energy_eV_per_Si": {"r²SCAN+rVV10": 0.861, "r²SCAN": 0.917, "PBEsol": 0.782, "LDA": 0.716, "one-shot HSE06": 0.85, "methods_agree_on_the_sign": "yes"}, "change_from_the_undoped_film_in_the_top's_vacuum_over_the_bottom's_eV": {"r²SCAN+rVV10": 0.39, "r²SCAN": 0.4, "PBEsol": 0.37, "LDA": 0.37}, "the_film's_own_edges_eV": {"r²SCAN+rVV10": {"top": {"ionisation_energy": 7.24, "electron_affinity": 3.34}, "bottom": {"ionisation_energy": 6.84, "electron_affinity": 2.94}, "gap": 3.9}, "one-shot HSE06": {"top": {"ionisation_energy": 7.99, "electron_affinity": 2.9}, "bottom": {"ionisation_energy": 7.59, "electron_affinity": 2.5}, "gap": 5.09}}, "r²SCAN+rVV10_sites": [{"what": "Si", "depth_under_the_top_layer_A": 0.27, "coordination": 4.0, "bond_A": 1.639, "bader_charge_e": 3.19}]}, "in the second layer": {"search": "PET-MAD relaxed 176 starts, of which 0 left the phase, and r²SCAN+rVV10 relaxed 3. Of PET-MAD's starts, 2 came from the forms that like dopants or hosts take. The others ended +0.09 and +0.10 eV from this one.", "r²SCAN+rVV10_change_in_the_bonds_far_from_them_A": 0.01, "that_change_in_each_layer_from_the_top_A": [0.15, 0.22, 0.05, 0.02, 0.01, 0.01], "solution_energy_eV_per_Si": {"r²SCAN+rVV10": 2.076, "r²SCAN": 2.119, "PBEsol": 1.925, "LDA": 1.864, "one-shot HSE06": 2.132, "methods_agree_on_the_sign": "yes"}, "change_from_the_undoped_film_in_the_top's_vacuum_over_the_bottom's_eV": {"r²SCAN+rVV10": -0.06, "r²SCAN": -0.06, "PBEsol": -0.06, "LDA": -0.06}, "the_film's_own_edges_eV": {"r²SCAN+rVV10": {"top": {"ionisation_energy": 6.79, "electron_affinity": 2.89}, "bottom": {"ionisation_energy": 6.85, "electron_affinity": 2.95}, "gap": 3.9}, "one-shot HSE06": {"top": {"ionisation_energy": 7.54, "electron_affinity": 2.45}, "bottom": {"ionisation_energy": 7.6, "electron_affinity": 2.51}, "gap": 5.09}}, "r²SCAN+rVV10_sites": [{"what": "Si", "depth_under_the_top_layer_A": 2.69, "coordination": 4.0, "bond_A": 1.658, "bader_charge_e": 3.19}]}, "in the middle": {"search": "PET-MAD relaxed 176 starts, of which 0 left the phase, and r²SCAN+rVV10 relaxed 5. Of PET-MAD's starts, 2 came from the forms that like dopants or hosts take. The others ended +0.06, +0.06, +0.08 and +0.14 eV from this one.", "r²SCAN+rVV10_change_in_the_bonds_far_from_them_A": 0.06, "that_change_in_each_layer_from_the_top_A": [0.07, 0.11, 0.24, 0.09, 0.05, 0.04], "solution_energy_eV_per_Si": {"r²SCAN+rVV10": 2.203, "r²SCAN": 2.222, "PBEsol": 2.088, "LDA": 2.08, "one-shot HSE06": 2.278, "methods_agree_on_the_sign": "yes"}, "change_from_the_undoped_film_in_the_top's_vacuum_over_the_bottom's_eV": {"r²SCAN+rVV10": 0.19, "r²SCAN": 0.19, "PBEsol": 0.17, "LDA": 0.17}, "the_film's_own_edges_eV": {"r²SCAN+rVV10": {"top": {"ionisation_energy": 6.86, "electron_affinity": 3.09}, "bottom": {"ionisation_energy": 6.67, "electron_affinity": 2.89}, "gap": 3.77}, "one-shot HSE06": {"top": {"ionisation_energy": 7.61, "electron_affinity": 2.64}, "bottom": {"ionisation_energy": 7.42, "electron_affinity": 2.45}, "gap": 4.97}}, "r²SCAN+rVV10_sites": [{"what": "Si", "depth_under_the_top_layer_A": 6.58, "coordination": 4.0, "bond_A": 1.672, "bader_charge_e": 3.19}]}}, "r²SCAN+rVV10_structure_with_the_dopants_in_the_top_layer": {"cell_A": [[13.519, 0.0, 0.0], [3.255, 6.566, 0.0], [0.0, 0.0, 32.3]], "fractional_positions": {"O": "0.7446 0.8462 0.7832; 0.2303 0.8735 0.7823; 0.6337 0.5500 0.7814; 0.4252 0.9820 0.7700; 0.1946 0.4853 0.7684; 0.9343 0.0222 0.7620; 0.9325 0.4189 0.7563; 0.5429 0.1561 0.7560; 0.4113 0.5265 0.7537; 0.0739 0.1003 0.7273; 0.7356 0.1695 0.7236; 0.2512 0.1680 0.7222; 0.0124 0.6778 0.7220; 0.5248 0.6959 0.7154; 0.7127 0.7896 0.7086; 0.2302 0.7387 0.7076; 0.8878 0.2490 0.6892; 0.3927 0.2500 0.6864; 0.5707 0.3579 0.6742; 0.0742 0.3605 0.6735; 0.3499 0.8746 0.6687; 0.8507 0.8797 0.6685; 0.6936 0.5211 0.6502; 0.1928 0.5188 0.6491; 0.0571 0.9014 0.6474; 0.5565 0.9034 0.6436; 0.8966 0.5461 0.6271; 0.3969 0.5469 0.6255; 0.1753 0.0690 0.6211; 0.6759 0.0724 0.6210; 0.8617 0.1796 0.6111; 0.3615 0.1793 0.6092; 0.0393 0.6195 0.5879; 0.5419 0.6129 0.5869; 0.7241 0.7270 0.5761; 0.2232 0.7271 0.5759; 0.0044 0.2476 0.5715; 0.5046 0.2483 0.5699; 0.8443 0.8962 0.5545; 0.3440 0.8966 0.5542; 0.2060 0.2745 0.5453; 0.7072 0.2732 0.5451; 0.0468 0.9223 0.5286; 0.5475 0.9201 0.5282; 0.8283 0.4404 0.5230; 0.3272 0.4415 0.5225; 0.0072 0.5593 0.5113; 0.5078 0.5600 0.5106; 0.1952 0.9778 0.4897; 0.6953 0.9779 0.4896; 0.8751 0.0958 0.4781; 0.3749 0.0959 0.4779; 0.1548 0.6185 0.4726; 0.6558 0.6179 0.4722; 0.9959 0.2659 0.4569; 0.4956 0.2658 0.4568; 0.8578 0.6418 0.4457; 0.3575 0.6420 0.4454; 0.1987 0.2904 0.4306; 0.6989 0.2895 0.4305; 0.9789 0.8112 0.4245; 0.4789 0.8109 0.4244; 0.1581 0.9331 0.4128; 0.6585 0.9327 0.4127; 0.8461 0.3463 0.3914; 0.3460 0.3463 0.3913; 0.0280 0.4627 0.3801; 0.5282 0.4624 0.3799; 0.3064 0.9891 0.3740; 0.8066 0.9889 0.3740; 0.1490 0.6333 0.3596; 0.6490 0.6332 0.3595; 0.0096 0.0123 0.3472; 0.5096 0.0122 0.3472; 0.8528 0.6593 0.3324; 0.3527 0.6595 0.3324; 0.1302 0.1827 0.3257; 0.6304 0.1824 0.3257; 0.8102 0.2927 0.3137; 0.3101 0.2927 0.3137; 0.0035 0.7104 0.2941; 0.5034 0.7106 0.2940; 0.1804 0.8380 0.2833; 0.6805 0.8377 0.2833; 0.9575 0.3622 0.2773; 0.4575 0.3622 0.2772; 0.7955 0.0064 0.2523; 0.2954 0.0065 0.2523; 0.6615 0.3697 0.2453; 0.1614 0.3697 0.2453; 0.0123 0.0361 0.2335; 0.5123 0.0360 0.2335; 0.2792 0.5471 0.2303; 0.7793 0.5469 0.2303; 0.9686 0.6787 0.2168; 0.4686 0.6786 0.2168", "Zr": "0.6090 0.8250 0.7590; 0.1255 0.8031 0.7546; 0.3715 0.2774 0.7478; 0.5823 0.3978 0.7438; 0.0917 0.3764 0.7389; 0.3476 0.8340 0.7383; 0.8313 0.8700 0.7383; 0.7503 0.2155 0.6596; 0.2566 0.2103 0.6570; 0.0129 0.6655 0.6505; 0.5144 0.6649 0.6503; 0.7332 0.7617 0.6459; 0.2355 0.7571 0.6448; 0.9978 0.2075 0.6373; 0.4981 0.2116 0.6363; 0.9037 0.5869 0.5606; 0.4047 0.5867 0.5596; 0.6676 0.0325 0.5518; 0.1673 0.0330 0.5517; 0.8842 0.1353 0.5479; 0.3850 0.1348 0.5465; 0.1457 0.5836 0.5391; 0.6466 0.5834 0.5389; 0.0557 0.9561 0.4618; 0.5564 0.9554 0.4615; 0.8184 0.4022 0.4541; 0.3180 0.4030 0.4539; 0.0352 0.5052 0.4491; 0.5357 0.5046 0.4487; 0.7981 0.9519 0.4405; 0.2978 0.9518 0.4404; 0.2071 0.3249 0.3643; 0.7074 0.3245 0.3643; 0.9701 0.7730 0.3559; 0.4701 0.7730 0.3558; 0.1897 0.8689 0.3499; 0.6898 0.8687 0.3498; 0.9486 0.3252 0.3427; 0.4486 0.3250 0.3426; 0.1190 0.1412 0.2613; 0.6191 0.1411 0.2613; 0.8639 0.6917 0.2610; 0.3638 0.6919 0.2609; 0.8393 0.2495 0.2526; 0.3392 0.2496 0.2526; 0.0958 0.6933 0.2443; 0.5958 0.6933 0.2442", "Si": "0.9398 0.2091 0.7361"}}, "run_times": ["a crystal's r²SCAN+rVV10 relaxation in VASP, with steps from PET-MAD (12 atoms): 274 s on 16 vCPUs (AMD EPYC).", "a search of the faces with the learned potential PET-MAD, 4 runs (72 to 144 atoms): 107 to 793 s each on 16 vCPUs (Intel Xeon).", "a film's r²SCAN+rVV10 relaxation in VASP, with steps from PET-MAD (72 atoms): 894 s on 16 vCPUs (AMD EPYC).", "a film's r²SCAN+rVV10 relaxation in VASP, with steps from PET-MAD, 13 runs (144 atoms): 689 to 2,867 s each on 32 vCPUs (AMD EPYC, Intel Xeon).", "a search of the dopants' sites with the learned potential PET-MAD, 6 runs (144 atoms): 239 to 504 s each on 32 vCPUs (AMD EPYC, Intel Xeon).", "a search of the dopants' sites with the learned potential PET-MAD, 3 runs (144 atoms): 41 to 131 s each on 8 vCPUs (AMD EPYC).", "a film's single points in VASP, in r²SCAN+rVV10, r²SCAN, PBEsol and the LDA, with Bader's charges by critic2, 4 runs (144 atoms): 3,134 to 5,065 s each on 32 vCPUs (AMD EPYC, Intel Xeon).", "a film's one-shot HSE06 single point in VASP, after one in r²SCAN+rVV10, 4 runs (144 atoms): 3,851 to 5,415 s each on 32 vCPUs (AMD EPYC).", "a crystal's single points in VASP, in r²SCAN+rVV10, r²SCAN, PBEsol and the LDA, with Bader's charges by critic2, 2 runs (12 to 24 atoms): 203 to 361 s each on 8 vCPUs (AMD EPYC).", "a crystal's one-shot HSE06 single point in VASP, after one in r²SCAN+rVV10 (24 atoms): 288 s on 16 vCPUs (AMD EPYC).", "a crystal's r²SCAN+rVV10 relaxation in VASP, with steps from PET-MAD (12 atoms): 447 s on 8 vCPUs (AMD EPYC).", "a crystal's one-shot HSE06 single point in VASP, after one in r²SCAN+rVV10, 2 runs (12 atoms): 104 to 197 s each on 8 vCPUs (AMD EPYC).", "a crystal's single points in VASP, in r²SCAN+rVV10, r²SCAN, PBEsol and the LDA, with Bader's charges by critic2 (12 atoms): 179 s on 16 vCPUs (AMD EPYC)."]}